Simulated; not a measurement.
{"formula": "ZnGeAsP", "space_group": "I2_12_12_1", "property": "dielectric response", "method": {"name": "r²SCAN perturbation theory, at 0 K", "program": "dft", "known_error": "In our tests against measurements, in r²SCAN, electronic permittivities of main-group and closed-shell compounds were typically 4% too high (65 crystals), and static ones under 20 were 4% off (85, mostly measured at room temperature)."}, "notes": ["In our tests on crystals that have gaps under 1.5 eV and no Pb or Bi, the electronic permittivity was up to 40% off.", "The indices and the reflectance, at normal incidence, hold well below the gap and above the vibrations, and the polarisability is by Clausius and Mossotti's relation. A single permittivity is a mean over directions, and the single index and the reflectance follow from the mean electronic permittivity. The principal indices are listed lowest first, and the birefringence is their spread.", "Tensors have x along a and y in the plane of a and b, and a Born tensor is that of the atom at its site's listed position, with a row for each direction of the field.", "The listed frequencies are harmonic, at Γ and transverse, with each degenerate set given once. Stability away from Γ wasn't calculated.", "The static permittivity is for a cell that keeps its shape, so it leaves out any part from a piezoelectric strain.", "The remaining notes are on the crystal's structure and ground state.", "The gap in r²SCAN is typically 20 to 30% too narrow, by our tests."], "caution": "Some of these results are doubtful; see the notes after them.", "values": {"static_permittivity": 13.4, "electronic_permittivity": 11.8, "ionic_permittivity": 1.63, "refractive_index": 3.43, "principal_refractive_indices": [3.415, 3.421, 3.468], "birefringence": 0.052, "reflectance_below_the_gap": 0.301, "electronic_polarisability_Å3_per_formula_unit": 15.8, "static_permittivity_tensor": [[13.4, 0, 0], [0, 13.3, 0], [0, 0, 13.6]], "electronic_permittivity_tensor": [[11.7, 0, 0], [0, 11.7, 0], [0, 0, 12.0]], "born_charges_e": [{"site": "Zn", "mean": 1.67, "tensor": [[1.73, 0.16, 0], [-0.04, 1.72, 0], [0, 0, 1.57]]}, {"site": "Ge", "mean": 1.99, "tensor": [[1.92, -0.34, 0], [0.2, 1.94, 0], [0, 0, 2.1]]}, {"site": "As", "mean": -1.66, "tensor": [[-1.51, 0, 0], [0, -1.7, 0.04], [0, 0.21, -1.75]]}, {"site": "P", "mean": -2.0, "tensor": [[-2.14, 0, 0], [0, -1.95, 0], [0.09, 0, -1.91]]}], "infrared_active_frequencies_cm-1": [87, 89, 109, 117, 137, 191, 197, 226, 237, 248, 272, 276, 319, 328, 351, 359, 361], "permittivity_that_each_adds": [0.0, 0.0, 0.0, 0.01, 0.0, 0.09, 0.02, 0.04, 0.1, 0.17, 0.09, 0.1, 0.17, 0.2, 0.29, 0.2, 0.12], "other_optical_frequencies_cm-1": [113, 220, 243, 350], "highest_polar_longitudinal_frequency_cm-1": 370}, "structure": {"cell": {"a": 5.534, "b": 5.574, "c": 10.975}, "sites": [["Zn", "4c", 0, 0.25, 0.1166], ["Ge", "4c", 0, 0.25, 0.6223], ["As", "4a", 0.7533, 0, 0.25], ["P", "4b", 0.25, 0.992, 0]], "relaxed_in": "r²SCAN", "starting_structure": "a calculated one from the Materials Project"}, "ground_state": {"method": "r²SCAN", "program": "dft", "energy_above_hull_meV_per_atom": 7, "magnetic_order": "none"}, "notes_on_the_results": {"notes": ["The k-mesh may be coarse for the vibrations. It wasn't refined further, since a small error in their forces would change the static permittivity by under 4%.", "The least direct gap is only 1.22 eV in r²SCAN, whose gaps are usually too narrow, so the electronic permittivity and the figures that follow from it may be too large. In our tests r²SCAN's ε∞ was 7% above measurement in GaAs, but 29% in Cu₂O, whose band edge has d states.", "Of the 1.63 that the ions add to the mean permittivity, 0.29 comes from the vibration at 351 cm⁻¹ (kinetic energy 71% P and 24% Ge), 0.20 from that at 328 cm⁻¹ (87% P and 11% Zn) and 0.20 from that at 359 cm⁻¹ (75% P and 24% Ge). The lowest vibration that adds 0.1 or more is at 237 cm⁻¹ (58% As and 42% Zn), and adds 0.10. The polar vibrations' mean frequency, weighted by what each adds and taken over inverse squares, is 288 cm⁻¹. That leaves out those under 191 cm⁻¹, which together add only 0.02.", "The lowest optical vibration's kinetic energy is 53% Zn, 19% As, 17% Ge and 11% P, and the highest one's 83% P and 16% Ge."]}, "run_times": {"this_property": ["r²SCAN DFPT Γ-point phonons, permittivity and Born charges with their ground state (8 atoms, 128 k-points, 432-point k-mesh for the density and further k-points of its own for the field's response): 83 s on 16 vCPUs (AMD EPYC)."]}}